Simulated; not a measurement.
{"formula": "Fe2Pd6Ag", "space_group": "C2/m", "property": "Bader charges", "method": {"name": "r²SCAN, with Bader's analysis of the density", "program": "our DFT code", "known_error": "In our tests on over 100 crystals, our DFT code's and VASP's mean charges of an element differed by 0.01 e in the median, and by about 0.3 e at most, in perchlorates, where our DFT code's match a calculation with all the electrons."}, "notes": ["Sites are numbered by element in the order of the structure's list, and are given only where an element's atoms differ by 0.05 e or more.", "A Bader charge is not an oxidation state: in a salt it's usually smaller, and in an alloy it also counts how the atoms share the space.", "Our own script averages the atoms' charges, and gives any maximum of the density on a bond between two like atoms of a non-metal or metalloid to those atoms.", "Electrons between the atoms, as in an electride, count as an atom's unless the density has a maximum there.", "The remaining notes are on the crystal's structure and ground state.", "r²SCAN puts the magnetic metals Cr, Fe and Co too low in energy beside many of their compounds, so one that has been made can seem unstable, most of all where that element is among its competing phases.", "r²SCAN can give a metal moments that are too large, or that the real one lacks, and can choose the wrong order."], "values": {"mean_charges_e": {"Fe": 0.73, "Pd": -0.26, "Ag": 0.12}, "charges_of_unlike_sites_e": {"Pd1": -0.35, "Pd2": -0.27, "Pd3": -0.17}, "mean_basin_volumes_Å3": {"Fe": 10.7, "Pd": 16.0, "Ag": 15.3}}, "structure": {"cell": {"a": 8.771, "b": 3.974, "c": 8.167, "beta": 111.55}, "sites": [["Fe", "4i", 0.3447, 0, 0.4388], ["Pd", "4i", 0.0251, 0, 0.3499], ["Pd", "4i", 0.3127, 0, 0.7558], ["Pd", "4i", 0.3411, 0, 0.119], ["Ag", "2a", 0, 0, 0]], "relaxed_in": "r²SCAN", "starting_structure": "a calculated one from the Alexandria database"}, "ground_state": {"method": "r²SCAN", "program": "our DFT code", "energy_above_hull_meV_per_atom": 24, "magnetic_order": "ferromagnetic"}, "run_times": {"this_property": ["Our DFT code, r²SCAN single point with Bader charges (9 atoms, 800 k-points, spin-polarised): 68 s on 16 vCPUs (AMD EPYC)."]}}